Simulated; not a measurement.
{"formula": "CrNi2Ir", "space_group": "Pmm2", "property": "plasma frequency and Fermi velocity", "method": {"name": "r²SCAN", "program": "The DFT code and BoltzTraP2 26.3.1", "known_error": "In our tests on 28 metals, its plasma frequencies missed the measured ones by 13% in the median and were mostly too high, most of all in the magnets Fe and FeSn, at 1.7 and 2.6 times the measured."}, "notes": ["BoltzTraP2 interpolated the bands from 833 irreducible k-points. The sums over the Fermi surface are at 300 K, without spin–orbit coupling. The plasma frequency is Drude's, unscreened. All electrons are taken to have one mean free path λ, which isn't calculated. Correlations that make electrons heavier are left out.", "These are the figures of the magnetic order that is given, and can change much with that order.", "The remaining notes are on the crystal's structure and ground state.", "r²SCAN puts the magnetic metals Cr, Fe and Co too low in energy beside many of their compounds, so one that has been made can seem unstable, most of all where that element is among its competing phases.", "r²SCAN can give a metal moments that are too large, or that the real one lacks, and can choose the wrong order."], "values": {"plasma_frequency_eV": 3.78, "rms_fermi_velocity_1e5_m_per_s": 2.71, "resistivity_times_mean_free_path_1e-16_ohm_m2": 10.1, "lowest_plasma_frequency_eV": 2.69, "highest_plasma_frequency_eV": 4.72, "resistivity_times_mean_free_path_along_best_axis_1e-16_ohm_m2": 7.12, "resistivity_times_mean_free_path_along_worst_axis_1e-16_ohm_m2": 16.3}, "structure": {"cell": {"a": 2.626, "b": 3.586, "c": 5.101}, "sites": [["Cr", "1a", 0, 0, 0], ["Ni", "1a", 0, 0, 0.4824], ["Ni", "1d", 0.5, 0.5, 0.2527], ["Ir", "1d", 0.5, 0.5, 0.7462]], "relaxed_in": "r²SCAN", "starting_structure": "a calculated one from the Alexandria database"}, "ground_state": {"method": "r²SCAN", "program": "dft", "energy_above_hull_meV_per_atom": 83, "magnetic_order": "antiferromagnetic"}, "notes_on_the_results": {"notes": ["The plasma frequency is 4.72 eV along c, 3.65 along a and 2.69 along b, with a root mean square of 3.78. On their own k-mesh, these sums have 0.89 states per eV and atom at the Fermi level.", "The resistivity times λ is 7.12 × 10⁻¹⁶ Ω m² along c, 10.5 along a and 16.3 along b, with a harmonic mean of 10.1."]}, "run_times": {"this_property": ["r²SCAN single point with band energies, 6 runs (8 atoms, 960 k-points, spin-polarised): from 46 s (bands at 416 k-points) to 81 s (bands at 150 k-points) on 16 vCPUs (Intel Xeon), summing to 6.3 min.", "BoltzTraP2, band interpolation and Boltzmann transport, 3 runs (8 atoms, 16 bands): from 6 s (150 irreducible k-points) to 13 s (833 irreducible k-points) on 4 vCPUs (AMD EPYC), summing to 25 s.", "Together these used 1.7 vCPU-hours."]}}